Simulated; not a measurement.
{"formula": "LaTh4Se5", "space_group": "C2/m", "property": "optical response and colour of a metal", "method": {"name": "r²SCAN+rVV10", "program": "dft", "known_error": "In our tests on 21 metals, its reflectance near 633 nm missed the measured one by 4 percentage points in the median, but by 19 to 28 in copper, TiN and AuAl₂, and in an earlier test by 38 in VN."}, "notes": ["The spectrum is that of independent particles, without local fields or spin–orbit coupling. The free electrons' damping isn't calculated, but taken as 0.1 eV. The transitions between bands are smeared by 0.1 eV, and their lifetimes, which would smooth peaks and dips, are left out.", "A reflectance is a flat surface's at normal incidence, and the colour is that of its mirror reflection in daylight. They and ε are means over polarisations. The film is free-standing and has that mean ε, and the sunlight is AM1.5G. The sphere is far smaller than the wavelength, and a value for a range is a mean over photon energy. The dip is the lowest clear local minimum from 390 to 750 nm, and its place is only rough.", "r²SCAN+rVV10 misplaces the f levels of La, so the transitions from or to them are unreliable.", "The lowest plasmon is taken as the first energy at which ε₁ rises through zero with an ε₂ under 2, or under 5 if that zero is sharp. The strongest peak of energy loss can lie far higher."], "values": {"unscreened_plasma_energy_of_free_electrons_eV": 4.93, "least_unscreened_plasma_energy_over_polarisations_eV": 4.84, "polarisation_of_plasmon_and_onset": "none, as they are those of the mean ε", "lowest_plasmon_eV": 2.62, "interband_onset_eV": null, "width_of_clear_window_above_plasmon_eV": 0.0, "reflectance_percent": {"450 nm": 21, "550 nm": 58, "633 nm": 73, "650 nm": 75}, "permittivity_at_633_nm": {"ε1": -8.2, "ε2": 4.8}, "dip_in_reflectance": {"wavelength_nm": 460, "reflectance_percent": 20}, "interband_ε2": {"0.5 eV": 23, "0.75 eV": 52, "1 eV": 31, "1.25 eV": 15, "1.5 eV": 9.0, "2 eV": 4.2, "3 eV": 6.4, "5 eV": 5.9}, "plasmonic_quality_−ε1/ε2_at_633_nm": 1.7, "colour_CIELAB": {"L*": 80, "a*": 3, "b*": 40, "C*": 40}, "sunlight_absorbed_by_an_opaque_piece_percent": 33, "daylight_through_a_10_nm_film_percent": 64, "width_of_hyperbolic_range_eV": 0.0, "absorption_of_a_small_sphere_in_water_um2_per_um3": {"400 to 700 nm": 39, "700 to 1350 nm": 4.2}, "mean_interband_ε2_from_800_to_2500_nm": 27}, "structure": {"cell": {"a": 14.01, "b": 4.179, "c": 10.369, "beta": 119.87}, "sites": [["La", "2a", 0, 0, 0], ["Th", "4i", 0.2002, 0, 0.795], ["Th", "4i", 0.4021, 0, 0.6], ["Se", "2c", 0, 0, 0.5], ["Se", "4i", 0.1997, 0, 0.3039], ["Se", "4i", 0.3962, 0, 0.0999]], "relaxed_in": "r²SCAN+rVV10", "starting_structure": "a calculated one from the Alexandria database"}, "ground_state": {"method": "r²SCAN+rVV10", "program": "dft", "energy_above_hull_meV_per_atom": 10, "magnetic_order": "none"}, "notes_on_the_results": {"notes": ["The free electrons' plasma energy is 4.93 eV (5.0 at 9° from c, 5.0 along b and 4.8 nearly perpendicular to the bc plane). With the transitions between bands, the lowest plasmon lies at 2.62 eV, where the mean ε₁ rises through zero and ε₂, with the free electrons' part, is 3.0. With such a loss a zero counts only if its width is under a fifth of its energy, and this one's width is 0.41 eV.", "Up to 8 eV, the mean ε₂ of the transitions between bands has local peaks of 55 at 0.8 eV, 6.5 at 3.1 eV and 10 at 5.6 eV. It is already over 1 at 0.3 eV, the lowest energy that is looked at, so no onset is given. It is over 1 at the plasmon, so no clear window, in which it would stay under 1, opens there.", "Between 0.5 and 5 eV, a small sphere of it in water absorbs with its most prominent peak at 2.32 eV, where its cross-section for each volume is 69 μm² per μm³ and ε is −3.1 + 3.5i. The sphere's plasmon needs ε₁ near −3.5 and a small ε₂.", "From 3.44 eV to 3.60 eV, ε₁ is negative for one polarisation and positive for another, and that is the widest of several such stretches. But to count as hyperbolic it has to be larger in size than ε₂ in both, and no such range is 0.05 eV wide. Within that stretch it comes nearest at 3.54 eV, where ε is −0.21 + 3.8i along b and 0.21 + 3.7i at 15° from c."]}, "run_times": {"this_property": ["r²SCAN+rVV10 single point with independent-particle optics (10 atoms, 240 k-points, 205 bands, k·p interpolation between the k-points): 2.4 min on 16 vCPUs (Intel Xeon)."]}}